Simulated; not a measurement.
{"material": "Cu₃Au(111) on V-ended V₃Si(001) (A15 structure)", "family": "metal films on silicides and a germanide", "design": {"metal": "Cu3Au(111)", "substrate": "V3Si(001):V"}, "interface": "Cu₃Au(111) on V-ended V₃Si(001) (A15 structure)", "metal_structure": "L1₂", "model": "A clean film on a clean face, at 0 K. It is strained to a common cell with at least six of its atoms to a layer, and never to a smaller one or a multiple of that, even where the two lattices match, so it usually meets the face at many different sites. The work of adhesion is the work to part them, or twice the metal's surface energy if that is less. The contact angle follows from it by the Young–Dupré equation.", "method": "r²SCAN+rVV10 with PAW at 450 eV, in the DFT code. The learned potential PET-MAD searched for the face's reconstruction and the film's placing, and DFT relaxed the lowest that it found, with the ceramic's lower half held and the film's outer layers rigid. There is no dipole correction. Each material's crystal and surface energy, and an insulator's band edges, were calculated once beforehand, and aren't among this design's timed runs.", "check_against_measurements": {"summary": "No measurement of wetting was found for these crystals, so the values are unchecked. On insulating oxides and halides, the same method's changes were 0.73 J/m² off, against 0.84 for predicting none.", "properties": {}}, "warnings": ["This face's ending names its highest atoms, or an ionic crystal's highest cation, which needn't make up its whole outer plane.", "The film is perfectly ordered, and none of its elements is let gather at a face. Its contact angle is only formal."], "caution": "Some of these results are doubtful; see the notes after them.", "work_of_adhesion_J_per_m2": 3.26, "work_to_part_J_per_m2": 3.49, "work_to_part_before_sides_relax_J_per_m2": 4.54, "work_to_part_by_PET_MAD_J_per_m2": 2.8, "given_back_as_sides_relax_J_per_m2": {"film": 0.9, "ceramic": 0.15}, "contact_angle_degrees": 0, "metal_surface_energy_J_per_m2": 1.63, "ceramic_surface_energy_mean_of_both_faces_J_per_m2": 2.97, "first_layer_above_highest_ceramic_atom_angstrom": 1.15, "first_layer_to_nearest_ceramic_atom": {"Au–V": {"least_angstrom": 2.68, "mean_angstrom": 2.75, "film_atoms": 5, "film_atoms_near_the_least": 5, "near_means_within_angstrom": 0.35}, "Au–Si": {"least_angstrom": 2.5, "mean_angstrom": 2.68, "film_atoms": 5, "film_atoms_near_the_least": 4, "near_means_within_angstrom": 0.35}, "Cu–V": {"least_angstrom": 2.38, "mean_angstrom": 2.55, "film_atoms": 15, "film_atoms_near_the_least": 15, "near_means_within_angstrom": 0.35}, "Cu–Si": {"least_angstrom": 2.35, "mean_angstrom": 3.5, "film_atoms": 15, "film_atoms_near_the_least": 4, "near_means_within_angstrom": 0.35}}, "in_the_top_angstrom_of_a_cell_of_the_bare_face": "1 V", "area_angstrom2": 130.8, "film_principal_strains": [0.066, 0.0258], "angle_as_laid_between_film_shortest_in_plane_bond_and_face_shortest_repeat_degrees": 0.0, "k_mesh": [3, 2, 1], "crystals": ["V₃Si is indexed in Pm-3n, with a = 4.668 Å, as DFT relaxed it. It started from the Crystallography Open Database's entry 2300555, which PET-MAD relaxed first.", "Cu₃Au is indexed in Pm-3m, with a = 3.716 Å, as DFT relaxed it. It started from the Crystallography Open Database's entry 9013496, which PET-MAD relaxed first."], "structure_relaxed_by_PET_MAD": {"cell_angstrom": [[-9.337, 0.0, 0.0], [-4.668, -14.005, 0.0], [0.0, 0.0, 26.947]], "elements": ["V", "V", "V", "V", "V", "V", "V", "V", "V", "V", "V", "V", "Si", "Si", "Si", "Si", "Si", "Si", "V", "V", "V", "V", "V", "V", "V", "V", "V", "V", "V", "V", "V", "V", "V", "V", "V", "V", "Si", "Si", "Si", "Si", "Si", "Si", "V", "V", "V", "V", "V", "V", "V", "V", "V", "V", "V", "V", "V", "V", "V", "V", "V", "V", "Si", "Si", "Si", "Si", "Si", "Si", "V", "V", "V", "V", "V", "V", "V", "V", "V", "V", "V", "V", "V", "V", "V", "V", "V", "V", "Si", "Si", "Si", "Si", "Si", "Si", "V", "V", "V", "V", "V", "V", "Cu", "Cu", "Cu", "Cu", "Cu", "Cu", "Cu", "Cu", "Cu", "Cu", "Cu", "Cu", "Cu", "Cu", "Cu", "Au", "Au", "Au", "Au", "Au", "Cu", "Cu", "Cu", "Cu", "Cu", "Cu", "Cu", "Cu", "Cu", "Cu", "Cu", "Cu", "Cu", "Cu", "Cu", "Au", "Au", "Au", "Au", "Au", "Cu", "Cu", "Cu", "Cu", "Cu", "Cu", "Cu", "Cu", "Cu", "Cu", "Cu", "Cu", "Cu", "Cu", "Cu", "Au", "Au", "Au", "Au", "Au", "Cu", "Cu", "Cu", "Cu", "Cu", "Cu", "Cu", "Cu", "Cu", "Cu", "Cu", "Cu", "Cu", "Cu", "Cu", "Au", "Au", "Au", "Au", "Au"], "positions_angstrom": [[-7.003, -5.822, 5.627], [-7.003, -1.153, 5.627], [-2.335, -5.822, 5.627], [-2.335, -1.153, 5.627], [-7.003, -10.49, 5.627], [-11.672, -10.49, 5.627], [-7.004, -8.185, 5.628], [-7.004, -3.516, 5.628], [-11.672, -8.185, 5.628], [-2.335, -3.516, 5.628], [-7.004, -12.853, 5.628], [-11.672, -12.853, 5.628], [-9.338, -9.337, 5.5], [-9.338, -4.668, 5.5], [-4.669, -9.337, 5.5], [-4.669, -4.668, 5.5], [-4.669, 0.0, 5.5], [-0.001, 0.0, 5.5], [-9.338, -7.003, 6.493], [-9.338, -2.334, 6.493], [-4.67, -7.003, 6.493], [-4.67, -2.334, 6.493], [-9.338, -11.671, 6.493], [-4.67, -11.671, 6.493], [-8.166, -9.337, 7.821], [-8.166, -4.669, 7.821], [-3.498, -9.337, 7.821], [-3.498, -4.669, 7.821], [-3.498, -0.0, 7.821], [-8.166, -0.0, 7.821], [-5.84, -9.337, 7.821], [-5.84, -4.669, 7.821], [-10.508, -9.337, 7.821], [-10.508, -4.669, 7.821], [-1.171, -0.0, 7.821], [-5.84, -0.0, 7.821], [-7.003, -7.003, 7.857], [-7.003, -2.334, 7.857], [-2.335, -7.003, 7.857], [-2.335, -2.334, 7.857], [-7.003, -11.671, 7.857], [-11.672, -11.671, 7.857], [-9.337, -7.003, 8.978], [-9.337, -2.334, 8.978], [-4.668, -7.003, 8.978], [-4.668, -2.334, 8.978], [-9.337, -11.671, 8.978], [-4.668, -11.671, 8.978], [-7.008, -5.848, 10.173], [-6.994, -1.152, 10.124], [-2.335, -5.836, 10.159], [-2.322, -1.153, 10.14], [-7.013, -10.513, 10.178], [-11.682, -10.506, 10.172], [-7.01, -8.182, 10.157], [-7.007, -3.518, 10.14], [-11.68, -8.173, 10.167], [-2.333, -3.505, 10.156], [-6.998, -12.833, 10.152], [-11.667, -12.831, 10.148], [-9.348, -9.347, 10.173], [-9.34, -4.67, 10.17], [-4.678, -9.346, 10.178], [-4.672, -4.683, 10.163], [-4.646, 0.016, 10.138], [0.006, 0.009, 10.142], [-9.342, -7.009, 11.393], [-9.337, -2.323, 11.378], [-4.676, -7.015, 11.405], [-4.662, -2.328, 11.349], [-9.362, -11.674, 11.44], [-4.69, -11.675, 11.438], [-8.232, -9.362, 12.516], [-8.208, -4.651, 12.516], [-3.557, -9.357, 12.535], [-3.534, -4.663, 12.493], [-3.543, -0.009, 12.556], [-8.154, -0.003, 12.435], [-5.813, -9.379, 12.521], [-5.806, -4.668, 12.5], [-10.482, -9.364, 12.519], [-10.458, -4.633, 12.516], [-5.787, -13.979, 12.433], [-10.46, -13.978, 12.362], [-7.012, -7.043, 12.471], [-7.019, -2.326, 12.388], [-2.344, -6.98, 12.462], [-2.323, -2.288, 12.417], [-7.05, -11.714, 12.453], [-11.728, -11.679, 12.469], [-9.353, -6.96, 13.634], [-9.316, -2.207, 13.651], [-4.683, -7.019, 13.662], [-4.721, -2.38, 13.524], [-9.544, -11.684, 13.772], [-4.766, -11.73, 13.774], [-4.679, -4.478, 14.981], [-8.76, -2.152, 15.974], [-8.425, -13.144, 15.298], [-4.677, -9.458, 14.944], [-9.11, -7.253, 15.883], [-4.364, -6.7, 15.931], [-9.311, -4.502, 14.965], [-4.177, -1.401, 15.515], [-13.599, -13.858, 14.892], [-9.321, -9.466, 14.952], [-11.646, -5.745, 14.737], [-6.974, -3.181, 14.66], [-1.892, -0.63, 14.854], [-11.84, -10.925, 14.809], [-6.995, -8.31, 14.775], [-6.974, -5.768, 14.905], [-2.328, -3.202, 14.834], [-6.463, -0.395, 14.869], [-7.061, -10.904, 14.876], [-11.646, -8.284, 14.889], [-7.826, -4.228, 17.097], [-2.866, -1.365, 17.362], [-12.269, -12.532, 16.896], [-7.722, -9.738, 17.124], [-2.722, -7.354, 17.372], [-7.417, -6.932, 17.354], [-3.233, -4.336, 17.083], [-7.39, -0.933, 17.362], [-7.421, -12.316, 17.296], [-12.326, -9.925, 17.102], [-5.602, -5.37, 17.325], [-10.446, -2.958, 17.31], [-5.21, 0.089, 17.221], [-5.12, -11.323, 16.698], [-10.104, -8.776, 17.305], [-10.178, -5.523, 17.232], [-5.488, -2.798, 17.138], [-0.621, 0.011, 17.204], [-9.923, -11.339, 16.784], [-5.356, -8.593, 17.242], [-6.083, -7.022, 19.302], [-10.752, -4.222, 19.302], [-6.083, -1.42, 19.302], [-6.083, -12.625, 19.302], [-10.752, -9.824, 19.302], [-6.083, -4.221, 19.302], [-1.415, -1.42, 19.302], [-10.752, -12.625, 19.302], [-6.083, -9.824, 19.302], [-10.752, -7.022, 19.302], [-8.418, -5.622, 19.302], [-3.749, -2.821, 19.302], [-8.418, -0.02, 19.302], [-8.418, -11.224, 19.302], [-3.749, -8.423, 19.302], [-3.749, -5.622, 19.302], [-8.418, -2.821, 19.302], [-3.749, -0.02, 19.302], [-13.086, -11.224, 19.302], [-8.418, -8.423, 19.302], [-4.527, -4.222, 21.447], [-9.196, -1.42, 21.447], [-9.196, -12.625, 21.447], [-4.527, -9.824, 21.447], [-9.196, -7.022, 21.447], [-4.527, -7.022, 21.447], [-9.196, -4.221, 21.447], [-4.527, -1.42, 21.447], [-13.864, -12.625, 21.447], [-9.196, -9.824, 21.447], [-11.53, -5.622, 21.447], [-6.861, -2.821, 21.447], [-2.193, -0.02, 21.447], [-11.53, -11.224, 21.447], [-6.861, -8.423, 21.447], [-6.861, -5.622, 21.447], [-2.193, -2.821, 21.447], [-6.861, -0.02, 21.447], [-6.861, -11.224, 21.447], [-11.53, -8.423, 21.447]]}, "structure_relaxed_by_DFT": {"cell_angstrom": [[-9.337, 0.0, 0.0], [-4.668, -14.005, 0.0], [0.0, 0.0, 26.947]], "elements": ["V", "V", "V", "V", "V", "V", "V", "V", "V", "V", "V", "V", "Si", "Si", "Si", "Si", "Si", "Si", "V", "V", "V", "V", "V", "V", "V", "V", "V", "V", "V", "V", "V", "V", "V", "V", "V", "V", "Si", "Si", "Si", "Si", "Si", "Si", "V", "V", "V", "V", "V", "V", "V", "V", "V", "V", "V", "V", "V", "V", "V", "V", "V", "V", "Si", "Si", "Si", "Si", "Si", "Si", "V", "V", "V", "V", "V", "V", "V", "V", "V", "V", "V", "V", "V", "V", "V", "V", "V", "V", "Si", "Si", "Si", "Si", "Si", "Si", "V", "V", "V", "V", "V", "V", "Cu", "Cu", "Cu", "Cu", "Cu", "Cu", "Cu", "Cu", "Cu", "Cu", "Cu", "Cu", "Cu", "Cu", "Cu", "Au", "Au", "Au", "Au", "Au", "Cu", "Cu", "Cu", "Cu", "Cu", "Cu", "Cu", "Cu", "Cu", "Cu", "Cu", "Cu", "Cu", "Cu", "Cu", "Au", "Au", "Au", "Au", "Au", "Cu", "Cu", "Cu", "Cu", "Cu", "Cu", "Cu", "Cu", "Cu", "Cu", "Cu", "Cu", "Cu", "Cu", "Cu", "Au", "Au", "Au", "Au", "Au", "Cu", "Cu", "Cu", "Cu", "Cu", "Cu", "Cu", "Cu", "Cu", "Cu", "Cu", "Cu", "Cu", "Cu", "Cu", "Au", "Au", "Au", "Au", "Au"], "positions_angstrom": [[-7.003, -5.822, 5.627], [-7.003, -1.153, 5.627], [-2.335, -5.822, 5.627], [-2.335, -1.153, 5.627], [-7.003, -10.49, 5.627], [-11.672, -10.49, 5.627], [-7.004, -8.185, 5.628], [-7.004, -3.516, 5.628], [-11.672, -8.185, 5.628], [-2.335, -3.516, 5.628], [-7.004, -12.853, 5.628], [-11.672, -12.853, 5.628], [-9.338, -9.337, 5.5], [-9.338, -4.668, 5.5], [-4.669, -9.337, 5.5], [-4.669, -4.668, 5.5], [-4.669, 0.0, 5.5], [-0.001, 0.0, 5.5], [-9.338, -7.003, 6.493], [-9.338, -2.334, 6.493], [-4.67, -7.003, 6.493], [-4.67, -2.334, 6.493], [-9.338, -11.671, 6.493], [-4.67, -11.671, 6.493], [-8.166, -9.337, 7.821], [-8.166, -4.669, 7.821], [-3.498, -9.337, 7.821], [-3.498, -4.669, 7.821], [-3.498, -0.0, 7.821], [-8.166, -0.0, 7.821], [-5.84, -9.337, 7.821], [-5.84, -4.669, 7.821], [-10.508, -9.337, 7.821], [-10.508, -4.669, 7.821], [-1.171, -0.0, 7.821], [-5.84, -0.0, 7.821], [-7.003, -7.003, 7.857], [-7.003, -2.334, 7.857], [-2.335, -7.003, 7.857], [-2.335, -2.334, 7.857], [-7.003, -11.671, 7.857], [-11.672, -11.671, 7.857], [-9.337, -7.003, 8.978], [-9.337, -2.334, 8.978], [-4.668, -7.003, 8.978], [-4.668, -2.334, 8.978], [-9.337, -11.671, 8.978], [-4.668, -11.671, 8.978], [-6.993, -5.85, 10.157], [-6.99, -1.16, 10.119], [-2.343, -5.841, 10.142], [-2.336, -1.157, 10.124], [-6.996, -10.522, 10.164], [-11.669, -10.513, 10.15], [-6.992, -8.179, 10.15], [-7.0, -3.497, 10.139], [-11.675, -8.172, 10.156], [-2.34, -3.492, 10.142], [-6.986, -12.83, 10.131], [-11.674, -12.828, 10.14], [-9.335, -9.348, 10.151], [-9.334, -4.671, 10.13], [-4.666, -9.34, 10.157], [-4.669, -4.682, 10.148], [-4.662, -0.004, 10.109], [0.007, 0.019, 10.123], [-9.316, -7.013, 11.376], [-9.348, -2.327, 11.35], [-4.667, -7.013, 11.434], [-4.674, -2.335, 11.356], [-9.343, -11.679, 11.397], [-4.664, -11.678, 11.425], [-8.178, -9.361, 12.469], [-8.194, -4.665, 12.446], [-3.549, -9.355, 12.497], [-3.578, -4.655, 12.489], [-3.506, 0.008, 12.397], [-8.167, -0.0, 12.419], [-5.785, -9.39, 12.502], [-5.813, -4.631, 12.463], [-10.466, -9.384, 12.489], [-10.488, -4.627, 12.412], [-5.769, -13.999, 12.43], [-10.445, -13.997, 12.39], [-6.97, -7.047, 12.436], [-7.013, -2.3, 12.384], [-2.333, -6.993, 12.399], [-2.37, -2.283, 12.394], [-7.003, -11.728, 12.423], [-11.691, -11.671, 12.411], [-9.303, -7.053, 13.622], [-9.417, -2.392, 13.612], [-4.656, -6.972, 13.82], [-4.739, -1.994, 13.67], [-9.437, -11.601, 13.73], [-4.685, -12.012, 13.863], [-4.858, -4.312, 14.859], [-9.09, -2.518, 16.148], [-8.908, -13.676, 14.941], [-4.652, -9.538, 14.858], [-9.584, -6.925, 15.985], [-3.902, -6.137, 16.11], [-9.367, -4.645, 14.791], [-4.216, -1.879, 15.992], [-13.786, -14.349, 14.85], [-9.219, -9.342, 14.886], [-11.538, -5.826, 14.466], [-7.159, -3.202, 14.553], [-2.156, -0.789, 14.669], [-11.79, -10.797, 14.642], [-6.939, -8.313, 14.72], [-7.008, -5.791, 14.766], [-2.396, -3.348, 14.738], [-6.801, 0.613, 14.789], [-6.994, -10.89, 14.783], [-11.655, -8.292, 14.793], [-8.185, -4.621, 16.913], [-2.937, -0.312, 16.978], [-12.366, -12.255, 17.014], [-7.567, -9.545, 17.003], [-2.484, -7.546, 17.232], [-7.541, -7.05, 17.05], [-3.871, -3.882, 17.09], [-7.816, -0.697, 17.044], [-7.577, -11.981, 17.086], [-12.34, -9.838, 16.92], [-5.854, -5.322, 17.146], [-11.255, -2.422, 17.163], [-5.493, 0.055, 17.073], [-5.346, -10.819, 16.923], [-9.896, -8.948, 17.122], [-10.844, -5.049, 16.985], [-6.338, -2.705, 16.917], [-0.67, 0.607, 16.971], [-9.968, -11.39, 16.536], [-5.238, -8.151, 16.949], [-6.244, -6.68, 19.131], [-10.912, -3.879, 19.131], [-6.244, -1.078, 19.131], [-6.244, -12.282, 19.131], [-10.912, -9.481, 19.131], [-6.244, -3.879, 19.131], [-1.575, -1.078, 19.131], [-10.912, -12.282, 19.131], [-6.244, -9.481, 19.131], [-10.912, -6.68, 19.131], [-8.578, -5.279, 19.131], [-3.909, -2.478, 19.131], [-8.578, 0.323, 19.131], [-8.578, -10.882, 19.131], [-3.909, -8.08, 19.131], [-3.909, -5.279, 19.131], [-8.578, -2.478, 19.131], [-3.909, 0.323, 19.131], [-13.246, -10.882, 19.131], [-8.578, -8.08, 19.131], [-4.687, -3.879, 21.277], [-9.356, -1.078, 21.277], [-9.356, -12.282, 21.277], [-4.687, -9.481, 21.277], [-9.356, -6.68, 21.277], [-4.687, -6.68, 21.277], [-9.356, -3.879, 21.277], [-4.687, -1.078, 21.277], [-14.024, -12.282, 21.277], [-9.356, -9.481, 21.277], [-11.69, -5.279, 21.277], [-7.022, -2.478, 21.277], [-2.353, 0.323, 21.277], [-11.69, -10.882, 21.277], [-7.022, -8.08, 21.277], [-7.022, -5.279, 21.277], [-2.353, -2.478, 21.277], [-7.022, 0.323, 21.277], [-7.022, -10.882, 21.277], [-11.69, -8.08, 21.277]]}, "work_of_adhesion_is_capped": "The calculated work to part is larger than the metal's own work of cohesion, so the work of adhesion is the latter. The work to part is the interface's, and a margin of under about 0.1 J/m² doesn't settle which would break first.", "notes_on_the_results": {"known_limit": "The work to part is the strained film's, while the metal's surface energy is the unstrained one. The contact angle, the cap on the work of adhesion and any interface energy therefore mix the two, and may be biased where the strain changes the film's area by over 5%, as it does in this cell. The size of that bias wasn't calculated. ", "warnings": ["The first layer's atoms have moved sideways against one another by 0.7 Å in rms, so that layer has turned or rearranged under the rest of the film, and the results are for that structure. In PET-MAD this placing takes 2.80 J/m² to part, against a median of 3.12 for all 16.", "The ceramic's top, from which the height is taken, is at its highest V, and 0.29 Å above the bare face's. Of the atoms in its outer 1 Å, 4 of 6 V have risen by 0.10 to 0.29 Å. The rest have kept their heights within 0.1 Å."]}, "run_times": ["search of a film's placings with PET-MAD (176 atoms): 599 s on 16 vCPUs (AMD EPYC).", "r²SCAN+rVV10 relaxation of a slab, 7 runs (80 to 176 atoms): 69 to 5,012 s each on 16 vCPUs (AMD EPYC, Intel Xeon)."]}